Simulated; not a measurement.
{"formula": "MgV2O6", "space_group": "C2/m", "property": "point defect", "of": {"defect": "Mg vacancy"}, "method": {"name": "r²SCAN supercell at one k-point, searched from several starting structures in PBEsol, corrected for its size, and set against HSE06's band edges", "program": "VASP 6.6.1, with our DFT code for the band edges and the permittivity, and pydefect 0.10.1 for the correction", "known_error": "This sort of defect wasn't checked systematically, but donors' levels deeper than 0.1 eV were 0.4 eV from measured ones on average, and anion vacancies' 0.6 eV; formation energies were 0.5 eV off for Schottky and Frenkel pairs, nearly all in halides, and a like calculation of neutral oxygen vacancies was 0.8 eV off."}, "notes": ["Charges from +4 to −2 were calculated, in a supercell of 72 atoms whose images lie 9.7 Å apart. There, at one mean-value k-point, away from Γ, VASP relaxed 41 defect structures with PBEsol, and then, with r²SCAN, the best at each charge that the defect held. A relaxation stops, often at its first step in the second functional, once it is predicted to gain under 4 meV more in the first or 8 meV in the second, and that gain is counted. One that runs out of steps may have up to 50 meV left. The size correction (after Kumagai and Oba) uses a static permittivity of 8.1 to 19.4 by axis.", "The remaining notes are on the crystal's structure and ground state.", "A real form can lie above another if it is made at high pressure or temperature. DFT can also misrank two forms, as r²SCAN puts rutile above anatase, and hcp Co above bcc.", "In our tests on thirteen oxides of pentavalent V, the gap in r²SCAN was from 13% narrower than the measured one to 30% wider, and more often wider."], "caution": "Some of these results are doubtful; see the notes after them.", "structure": {"cell": {"a": 9.327, "b": 3.439, "c": 6.784, "beta": 111.58}, "sites": [["Mg", "2a", 0, 0, 0], ["V", "4i", 0.1952, 0, 0.6596], ["O", "4i", 0.0416, 0, 0.7267], ["O", "4i", 0.3085, 0, 0.4364], ["O", "4i", 0.3488, 0, 0.8853]], "relaxed_in": "r²SCAN", "starting_structure": "a measured one from the Crystallography Open Database"}, "values": {"host_band_gap_eV": 4.16, "stable_charges": null, "transition_levels": [{"charges": "+4/+3", "above_valence_band_eV": null, "below_conduction_band_eV": null}, {"charges": "+3/+2", "above_valence_band_eV": null, "below_conduction_band_eV": null}, {"charges": "+2/+1", "above_valence_band_eV": null, "below_conduction_band_eV": null}, {"charges": "+1/0", "above_valence_band_eV": null, "below_conduction_band_eV": null}, {"charges": "0/-2", "above_valence_band_eV": null, "below_conduction_band_eV": null}], "formation_energy_with_fermi_level_at_valence_band_top_eV": {"+4": null, "+3": null, "+2": 0.05, "+1": 1.56, "0": null, "-2": 6.71}, "formation_energy_with_fermi_level_in_mid_gap_eV": 2.55, "growth_for_these_energies": {"favours_the_defect": "most", "chemical_potentials_from_elements_at_0_K_eV": {"Mg": -5.53}, "in_equilibrium_with": ["O₂ gas at 1000 K and 1 bar", "solid Mg₂V₂O₇ from the Materials Project", "solid V₂O₅ from our own calculations"]}, "opposite_growth": {"chemical_potentials_from_elements_at_0_K_eV": {"Mg": -5.23}, "in_equilibrium_with": ["solid Mg₂V₂O₇ from the Materials Project", "solid V₂O₅ from our own calculations", "solid V₆O₁₃ from the Materials Project"], "adds_to_formation_energy_eV": 0.3}, "unpaired_electrons": {"+4": 0, "+3": 1, "+2": 2, "+1": 1, "0": 0, "-2": 0}}, "ground_state": {"method": "r²SCAN", "program": "our DFT code", "energy_above_hull_meV_per_atom": 13, "magnetic_order": "none"}, "notes_on_the_results": {"notes": ["Aligned by the mean electrostatic potential, HSE06's valence-band top lies 0.66 eV below r²SCAN's, and its conduction-band bottom 0.54 eV above r²SCAN's, whose gap is 2.95 eV with the supercell's settings. Unless it is said below, a deep level stays put while those edges move, so its depth changes by that edge's shift.", "At a charge of −2, its 6 nearest O (at first 2.03 to 2.18 Å away) move by 0.1 to 0.3 Å outwards. At a charge of +1, with one unpaired electron and 86% of the atoms' spin on two O, one O atom nearby moves 2.0 Å, and then has 1 O at 1.31 Å. At a charge of +2, with two unpaired electrons and 95% of the atoms' spin on two O, one O atom nearby moves 2.5 Å, into the empty site, and then has 1 O at 1.22 Å. At a charge of +3, with one unpaired electron and 86% of the atoms' spin on two O, one O atom nearby moves 1.6 Å, and then has 2 O at 1.31 to 1.43 Å. At a charge of +4, one O atom nearby moves 1.5 Å, and then has 2 O at 1.26 to 1.36 Å, while one other O atom moves 1.2 Å towards the site.", "At a charge of 0 or above, the vacancy's holes can bond the anions around it in many ways. So further starting structures brought those anions together, or moved one towards the empty site. The most promising new structures, if any, were also relaxed in r²SCAN, and count where it finds them clearly lower. A still lower one isn't ruled out. That near the valence-band top, and at so high a charge, (+4/+3) may not lie in the gap at all, given the error of the correction for the cell's size.", "Where this defect's charge is +4, +3 or +2, an atom has left its site, or a carrier lies some way off, so the defect has no clear centre. The size correction's point charge is then put at whichever of several places, among the defect's parts, makes the correction largest. One point charge describes so extended a defect only roughly, so those energies and their levels are less sure.", "The closed shell at a charge of 0 came out unstable beside a stable open one, from whose structure it wasn't started. So a lower form or spin of it may have been missed, and its energy and levels aren't settled. With the Fermi level at the valence-band top, V on Mg's site and a distant vacancy of V together may cost less, so there this vacancy may turn into such a pair.", "These numbers aren't settled, and are only for information. The charges that came out stable are +4, +3, +2, +1 and −2. With the Fermi level at the valence-band top, the formation energy came out at 4.12 eV at a charge of 0. Counted from the valence-band top, the runs put the level (+1/−2) at 1.72 eV.", "With the Fermi level at the valence-band top, the formation energy is 5.51 eV at a charge of −1. By these runs that charge is never stable.", "O₂ is taken as no richer than at 1000 K and 1 bar, and all else is at 0 K. With the Fermi level near enough to the valence-band top, or less than 0.80 eV below the conduction-band bottom, its energy may be below zero, and if so it would form until it had pushed the Fermi level back.", "The level (+4/+3) lies inside r²SCAN's own valence band, and would leave the gap if it moved with that edge to HSE06's. By this method, the last hole at a charge of +4 is bound hardly more deeply, if at all, than one that traps itself in the perfect crystal, which gains 0.46 eV with its self-interaction avoided. So it may belong or pass to the host, and that charge may not be stable. Its structure at a charge of 0 isn't described here, and may differ by bonds that are broken or made. Each charge's spin was chosen at a k-point that splits degenerate levels, and in PBEsol unless another came close there, so a higher one may be the true one. Only the nearest neighbours are listed, so longer bonds may be left out. In such a compound of V, HSE06's gap may be too wide as well as too narrow, and the levels' depths err with it. The edges' error also passes into the formation energies of charged states, and of those with a shallow or localised carrier.", "At one or more charges, the potentials at the distant atoms, on which the correction for the supercell's size is aligned, disagree among themselves. So that correction is unusually uncertain there, and the values that it's likeliest to spoil aren't given.", "The remaining notes are on the crystal's structure and ground state.", "The crystal lies 13 meV per atom above another structure of this formula, one built by analogy with a form of NiV₂O₆, in space group C2/c."]}, "run_times": {"this_property": ["Our DFT code, r²SCAN single point (9 atoms, 108 k-points): 7 s on 4 vCPUs (AMD EPYC).", "Our DFT code, HSE06 single point with band energies (9 atoms, 108 k-points, bands at 6 k-points): 45 s on 16 vCPUs (AMD EPYC).", "Our DFT code, r²SCAN single point with band energies (9 atoms, 240 k-points, bands at 4 k-points): 8 s on 4 vCPUs (AMD EPYC).", "Our DFT code, r²SCAN DFPT Γ-point phonons, permittivity and Born charges with their ground state (9 atoms, 108 k-points, further k-points of its own for the field's response): 13 s on 16 vCPUs (AMD EPYC).", "pydefect, finite-size charge corrections, 53 runs: 2 to 4 s each on 4 vCPUs, summing to 2.1 min.", "Its runs, timed or not, include those on the perfect crystal, and any on an element, but not those behind its hull of competing phases."]}}